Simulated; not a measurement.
{"material": "amorphous SiO₂/largely crystalline HfO₂ with an oxide layer of 50% In and 50% Sr", "family": "dipole layers between amorphous silica and largely crystalline hafnia", "design": {"dopant": "Sr", "codopant": "In", "share": 50}, "added_cations_1e14_per_cm2": {"In": 3.63, "Sr": 3.63}, "method": "Learned potentials made this structure. NEP89 quenched the two films, and PET-MAD relaxed them, and then, with every mass set to 25 u, melted the middle of the stack at 5000 K, held it at 3200 K for 4.5 ps, cooled it to 1400 K in 9 ps and then to 100 K, and relaxed it. r²SCAN at 500 eV (PAW, Γ point, dipole correction) then relaxed it for up to 12 steps, towards 0.12 eV/Å. Atoms tagged 0 stayed where the potentials put them, and those tagged 2 moved as one body. The undoped stacks' and crystalline oxides' values were calculated beforehand in the DFT code, with the same PAW files. A threshold shift is the vacuum step of a blank, which is the same stack with a layer of HfO₂, less this stack's.", "check_against_measurements": "This method missed its check: for six elements, differences between mean shifts were 0.32 V off, where 0.25 was allowed and predicting no change gives 0.44. That supports a large change's direction, and not its size. The other quantities are unchecked. No measured shift was compared for In. Measured with Sr alone, in other stacks: the most negative of five caps of unknown dose (Kirsch et al., Applied Physics Letters, 2008), whose shifts were 0.25 to 0.6 V in size (Sivasubramani et al., VLSI Symposium 2007).", "limits": "There is no silicon channel, gate metal or fixed charge, and the layer was put at the interface by hand. The potentials have no explicit long-range electrostatics. PET-MAD's energies favour large dipoles more than r²SCAN's do, so it probably exaggerates differences between layers. The slab's free faces can set its gap. The melt's height is fixed by an assumed volume for each oxide, which the added thickness mostly repeats.", "note": "This is one small glass. Its step scatters from glass to glass by 0.6 to 1.2 V, depending on the layer, so only the mean of many is a prediction. A state's shares are as the DFT code divides it among the atoms, and another division would give other shares.", "zero_of_the_shifts": "The blank only adds HfO₂ to HfO₂, which should shift nothing, yet its vacuum step lies 0.26 ± 0.05 V from that of the stack with no layer, for an unknown cause. So the zero of these shifts is unsure by about that much, and those from the blank were mostly more negative than the measured ones.", "threshold_shift_of_all_cells_V": {"mean": -0.814, "standard_error": 0.07, "cells": 127, "mean_from_the_stack_with_no_layer": -0.549}, "r2SCAN": {"vacuum_step_hafnia_less_silica_eV": -1.635, "slab_gap_eV": 3.753, "highest_filled_state_shares": {"O": 0.94, "Si": 0.03, "Hf": 0.03, "In": 0.0, "Sr": 0.01}, "lowest_empty_state_shares": {"O": 0.59, "Si": 0.04, "Hf": 0.12, "In": 0.22, "Sr": 0.02}, "threshold_shift_V": -0.226, "largest_force_left_eV_per_angstrom": 0.119, "dopants": {"In": {"effective_coordination_number": 4.63, "oxygen_bond_angstrom": 2.096, "share_of_its_oxygens_on_Si": 0.53, "share_of_its_oxygens_on_Hf": 0.47}, "Sr": {"effective_coordination_number": 5.38, "oxygen_bond_angstrom": 2.523, "share_of_its_oxygens_on_Si": 0.17, "share_of_its_oxygens_on_Hf": 0.83}}, "Si_O_Si_bridges": 43, "oxygens_on_one_Si": 10, "O_O_bonds": 0}, "structure_from_the_learned_potentials": {"cell_angstrom": [10.5, 10.5, 29.0], "elements": "O O O O Si O Si O O O O O Si O O Si Si Si O Si Si O O O Si O Si O O Si O O O Si O O O O O Si Si O O Si O O O O O Si Si O O O O O O Si Si O Si O O O Si Si O O Si O O Si O Hf Hf O O O O O O O O O O O O Hf O O Hf Hf O O O Hf Hf O O Hf O Hf Hf O Hf Hf Hf Hf O O Hf O Hf O O O O O O O O O O Hf O O O O Hf Hf Hf Hf O O O O Hf O Hf O O Hf O O O O In O In O O In Sr O Sr O In Sr O O O Sr", "tags": "010011110010000101000110111100010010000011101100100010111111000110101101212112222211122112221222111211121121112222121111211121222112122222212111111111111111111111", "positions_angstrom": [[7.958, 3.794, 7.782], [6.09, 8.623, 10.231], [5.118, 6.359, 5.482], [9.864, 5.05, 6.231], [3.023, 9.417, 9.718], [0.768, 3.237, 10.003], [4.526, 3.594, 10.518], [7.461, 10.261, 15.065], [9.252, 0.925, 7.933], [0.346, 1.408, 5.8], [4.626, 4.87, 11.562], [6.62, 9.999, 7.796], [1.799, 3.466, 8.744], [5.679, 4.941, 7.57], [5.818, 0.955, 5.623], [0.411, 7.354, 12.245], [1.825, 1.175, 6.478], [4.968, 8.598, 11.408], [1.164, 7.209, 6.689], [4.845, 2.131, 6.173], [5.746, 4.946, 5.938], [6.019, 3.62, 9.828], [5.53, 1.706, 14.625], [1.703, 10.051, 6.483], [10.288, 3.503, 11.279], [3.499, 8.25, 10.751], [8.509, 6.014, 11.745], [4.884, 5.562, 14.065], [5.318, 7.782, 7.811], [0.31, 5.913, 7.263], [3.46, 8.271, 6.137], [4.341, 2.196, 11.355], [8.858, 8.914, 8.962], [5.643, 9.071, 8.745], [9.587, 4.949, 11.2], [2.117, 8.838, 8.562], [7.311, 4.863, 5.473], [4.976, 3.59, 5.421], [1.847, 2.175, 7.766], [2.095, 8.552, 6.963], [9.399, 7.505, 9.554], [0.895, 8.725, 12.911], [8.15, 0.332, 10.438], [9.296, 1.217, 6.304], [9.391, 6.896, 12.811], [3.289, 3.721, 9.448], [4.357, 10.012, 9.063], [9.771, 6.56, 8.288], [8.161, 6.865, 10.411], [6.4, 3.652, 8.254], [5.002, 7.804, 6.211], [8.697, 2.614, 5.728], [0.152, 7.604, 10.616], [8.28, 0.032, 5.754], [0.179, 0.091, 10.014], [7.14, 1.08, 12.681], [0.576, 3.245, 12.666], [9.267, 10.473, 9.285], [6.992, 1.164, 14.301], [1.492, 6.187, 12.538], [6.719, 10.214, 6.158], [3.318, 1.574, 5.9], [5.481, 2.404, 7.684], [8.94, 2.595, 11.229], [8.472, 1.161, 11.786], [8.514, 4.124, 6.285], [2.65, 0.216, 10.652], [6.064, 8.851, 5.534], [5.53, 5.778, 12.589], [4.781, 10.076, 12.096], [1.253, 4.799, 7.995], [3.704, 0.799, 11.85], [6.102, 2.434, 21.755], [9.052, 9.55, 19.436], [7.567, 2.431, 23.147], [2.401, 0.639, 19.115], [2.1, 4.773, 19.075], [0.849, 5.934, 21.758], [0.849, 9.438, 21.754], [0.852, 2.437, 21.764], [8.825, 9.447, 21.557], [3.613, 7.688, 23.514], [7.593, 9.271, 17.968], [3.293, 2.824, 17.488], [2.847, 7.39, 15.482], [6.419, 4.179, 23.577], [3.576, 9.448, 21.558], [0.816, 0.711, 17.7], [7.8, 0.688, 19.693], [3.611, 4.186, 23.524], [4.989, 7.682, 22.048], [7.571, 5.931, 23.146], [4.731, 7.718, 19.954], [1.174, 7.687, 23.567], [8.827, 2.435, 21.565], [4.983, 0.684, 22.047], [8.603, 9.078, 16.192], [10.099, 4.075, 15.816], [10.176, 7.777, 15.709], [10.233, 0.687, 22.049], [1.082, 1.88, 15.931], [9.114, 5.928, 16.228], [3.571, 9.446, 19.315], [6.424, 7.682, 23.573], [3.736, 6.015, 19.303], [6.252, 0.398, 18.436], [7.572, 9.436, 23.144], [2.922, 2.724, 19.395], [10.333, 0.543, 19.884], [6.204, 1.862, 17.22], [2.321, 5.934, 23.144], [6.098, 9.433, 21.758], [2.32, 2.435, 23.152], [8.859, 4.186, 23.521], [10.204, 9.405, 17.691], [1.167, 0.684, 23.576], [4.889, 5.894, 17.751], [7.444, 4.81, 16.248], [2.347, 7.679, 18.659], [7.827, 3.422, 18.777], [8.858, 0.683, 23.522], [10.137, 7.773, 19.955], [4.56, 4.172, 19.908], [0.259, 5.98, 19.2], [6.416, 0.684, 23.573], [4.865, 0.584, 19.898], [3.609, 0.687, 23.52], [1.171, 4.188, 23.579], [10.236, 7.687, 22.045], [9.288, 2.388, 19.457], [1.457, 7.995, 16.704], [10.235, 4.184, 22.053], [7.669, 7.422, 15.898], [8.826, 5.937, 21.561], [8.863, 7.688, 23.514], [3.579, 5.932, 21.561], [2.32, 9.439, 23.142], [3.576, 2.439, 21.566], [4.983, 4.18, 22.052], [10.083, 4.274, 19.992], [6.1, 5.93, 21.762], [1.461, 3.864, 16.822], [8.188, 2.238, 14.757], [9.343, 1.432, 17.547], [0.809, 5.898, 17.183], [0.901, 2.633, 18.561], [0.884, 10.494, 11.95], [2.045, 9.895, 16.696], [8.017, 2.879, 16.738], [4.77, 9.58, 17.74], [7.127, 5.478, 12.436], [10.248, 2.43, 14.328], [3.395, 0.961, 15.382], [5.329, 7.408, 12.419], [5.093, 3.916, 16.04], [2.622, 0.883, 13.044], [2.736, 5.871, 14.053], [7.004, 5.519, 19.246], [2.647, 4.274, 15.329], [9.03, 6.159, 18.174], [9.682, 0.744, 12.866], [5.259, 7.618, 16.149]]}, "structure_after_r2SCAN": {"cell_angstrom": [10.5, 10.5, 29.0], "elements": "O O O O Si O Si O O O O O Si O O Si Si Si O Si Si O O O Si O Si O O Si O O O Si O O O O O Si Si O O Si O O O O O Si Si O O O O O O Si Si O Si O O O Si Si O O Si O O Si O Hf Hf O O O O O O O O O O O O Hf O O Hf Hf O O O Hf Hf O O Hf O Hf Hf O Hf Hf Hf Hf O O Hf O Hf O O O O O O O O O O Hf O O O O Hf Hf Hf Hf O O O O Hf O Hf O O Hf O O O O In O In O O In Sr O Sr O In Sr O O O Sr", "tags": "010011110010000101000110111100010010000011101100100010111111000110101101212112222211122112221222111211121121112222121111211121222112122222212111111111111111111111", "positions_angstrom": [[7.958, 3.794, 7.782], [6.077, 8.637, 10.24], [5.118, 6.359, 5.482], [9.864, 5.05, 6.231], [3.013, 9.43, 9.72], [0.726, 3.252, 9.955], [4.5, 3.582, 10.503], [7.066, 10.32, 14.772], [9.252, 0.925, 7.933], [0.346, 1.408, 5.8], [4.559, 4.882, 11.518], [6.62, 9.999, 7.796], [1.799, 3.466, 8.744], [5.679, 4.941, 7.57], [5.818, 0.955, 5.623], [0.264, 7.42, 12.219], [1.825, 1.175, 6.478], [4.94, 8.614, 11.401], [1.164, 7.209, 6.689], [4.845, 2.131, 6.173], [5.746, 4.946, 5.938], [5.999, 3.612, 9.827], [5.169, 1.76, 14.28], [1.703, 10.051, 6.483], [10.209, 3.462, 11.196], [3.486, 8.245, 10.732], [8.413, 5.991, 11.708], [4.704, 5.62, 13.997], [5.318, 7.782, 7.811], [0.31, 5.913, 7.263], [3.46, 8.271, 6.137], [4.264, 2.198, 11.34], [8.858, 8.914, 8.962], [5.643, 9.071, 8.745], [9.514, 4.915, 11.25], [2.117, 8.838, 8.562], [7.311, 4.863, 5.473], [4.976, 3.59, 5.421], [1.847, 2.175, 7.766], [2.095, 8.552, 6.963], [9.342, 7.492, 9.531], [0.751, 8.782, 12.899], [8.032, 0.319, 10.31], [9.296, 1.217, 6.304], [9.248, 6.924, 12.77], [3.276, 3.725, 9.429], [4.357, 10.012, 9.063], [9.771, 6.56, 8.288], [8.097, 6.805, 10.343], [6.4, 3.652, 8.254], [5.002, 7.804, 6.211], [8.697, 2.614, 5.728], [0.055, 7.648, 10.603], [8.28, 0.032, 5.754], [0.114, 0.138, 10.04], [6.906, 1.175, 12.408], [0.48, 3.072, 12.561], [9.234, 10.472, 9.262], [6.644, 1.235, 14.008], [1.314, 6.216, 12.435], [6.719, 10.214, 6.158], [3.318, 1.574, 5.9], [5.481, 2.404, 7.684], [8.853, 2.575, 11.073], [8.308, 1.172, 11.639], [8.514, 4.124, 6.285], [2.614, 0.209, 10.657], [6.064, 8.851, 5.534], [5.442, 5.792, 12.552], [4.712, 10.066, 12.124], [1.253, 4.799, 7.995], [3.645, 0.805, 11.876], [5.61, 2.553, 21.425], [8.606, 9.646, 19.108], [7.074, 2.55, 22.818], [1.935, 0.791, 18.979], [1.686, 4.853, 18.719], [0.356, 6.053, 21.428], [0.357, 9.557, 21.425], [0.359, 2.556, 21.435], [8.332, 9.566, 21.228], [3.121, 7.807, 23.184], [7.166, 9.326, 17.651], [2.909, 2.832, 17.254], [2.554, 7.503, 15.285], [5.927, 4.298, 23.247], [3.084, 9.567, 21.229], [0.411, 0.804, 17.513], [7.364, 0.791, 19.37], [3.119, 4.305, 23.195], [4.497, 7.801, 21.719], [7.079, 6.05, 22.817], [4.244, 7.871, 19.615], [0.682, 7.806, 23.237], [8.335, 2.554, 21.236], [4.491, 0.803, 21.717], [8.236, 9.156, 15.879], [9.773, 4.111, 15.529], [9.846, 7.901, 15.425], [9.741, 0.806, 21.72], [0.779, 1.86, 15.737], [8.776, 6.001, 15.866], [3.077, 9.577, 18.891], [5.932, 7.801, 23.243], [3.317, 6.128, 18.996], [5.834, 0.471, 18.135], [7.079, 9.555, 22.814], [2.47, 2.841, 19.146], [9.868, 0.659, 19.565], [5.771, 1.909, 16.886], [1.829, 6.053, 22.814], [5.606, 9.552, 21.429], [1.828, 2.554, 22.822], [8.367, 4.305, 23.191], [9.773, 9.534, 17.381], [0.675, 0.803, 23.246], [4.526, 6.017, 17.482], [7.111, 4.894, 15.913], [1.823, 7.647, 18.44], [7.348, 3.526, 18.465], [8.366, 0.802, 23.192], [9.645, 7.876, 19.63], [4.112, 4.284, 19.609], [-0.132, 6.109, 18.876], [5.924, 0.803, 23.243], [4.417, 0.645, 19.556], [3.117, 0.806, 23.191], [0.678, 4.307, 23.249], [9.744, 7.806, 21.715], [8.832, 2.521, 19.141], [1.088, 8.023, 16.444], [9.743, 4.302, 21.723], [7.347, 7.493, 15.536], [8.334, 6.056, 21.231], [8.371, 7.807, 23.184], [3.086, 6.051, 21.231], [1.828, 9.558, 22.812], [3.084, 2.558, 21.237], [4.491, 4.299, 21.722], [9.624, 4.418, 19.66], [5.608, 6.049, 21.432], [1.096, 3.934, 16.567], [7.837, 2.293, 14.496], [8.933, 1.554, 17.25], [0.432, 5.978, 16.835], [0.462, 2.747, 18.293], [0.79, 10.591, 11.97], [1.788, 9.882, 16.825], [7.599, 2.96, 16.438], [4.372, 9.692, 17.37], [7.035, 5.463, 12.416], [9.926, 2.41, 14.17], [3.223, 0.945, 15.42], [5.302, 7.427, 12.415], [4.724, 4.003, 15.914], [2.53, 0.863, 13.044], [2.583, 5.931, 13.901], [6.66, 5.668, 18.969], [2.361, 4.356, 15.157], [8.669, 6.253, 17.813], [9.438, 0.703, 12.779], [4.98, 7.719, 15.848]]}, "run_times": ["melt and quench of 2 cells with the learned potential PET-MAD, 64 runs (162 atoms): 3,182 to 5,678 s each on 4 vCPUs (AMD EPYC, Intel Xeon).", "r²SCAN relaxation, 128 runs (162 atoms): 132 to 921 s each on 16 vCPUs (AMD EPYC, Intel Xeon).", "HSE06 single point, 4 runs (162 atoms): 503 to 770 s each on 16 vCPUs (AMD EPYC)."]}